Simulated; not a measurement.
{"formula": "Tl3BS3", "space_group": "P2_1/m", "property": "relaxed structure and formation energy", "method": {"name": "r²SCAN", "program": "our DFT code", "known_error": "On compounds other than oxides and halides in our tests, it missed measured formation enthalpies by 0.06 eV per atom and volumes by 1.6% on average. Its competing phases and elements may have used one too. Put on one zero, their energies agreed within 0.13 meV per atom in nine of ten, but about one magnetic run in fifty ended in another state."}, "notes": ["The values with spin–orbit coupling rest on a further run, with no atom moved. All the others leave it out. In our tests on six compounds, our DFT code and VASP differed by 0.01 eV per atom on average in the coupling's effect on the formation energy.", "The hull is built from a list of measured and predicted phases of these elements, in the same method. Most of those were relaxed by a learned potential and then loosely by DFT, which in a few left the potential's cell as it was.", "Without spin–orbit coupling, which lowers free atoms of Tl, Pb, Bi and Po, the cohesive energy is too high.", "A label such as Tl1 counts that element's sites, in the structure's order.", "Our list of phases has no other structure of this formula, so none was compared.", "The gap in r²SCAN is typically 20 to 30% too narrow, by our tests.", "With spin–orbit coupling a gap in r²SCAN is usually too narrow, so it needn't be nearer the real one than the gap without."], "structure": {"cell": {"a": 5.581, "b": 9.807, "c": 6.716, "beta": 97.71}, "sites": [["Tl", "2e", 0.1675, 0.25, 0.0168], ["Tl", "4f", 0.2772, 0.5517, 0.6728], ["B", "2e", 0.6102, 0.25, 0.7393], ["S", "2e", 0.3252, 0.25, 0.5713], ["S", "4f", 0.2497, 0.5881, 0.178]], "relaxed_in": "r²SCAN", "before_relaxation": {"source": "a measured one from the Crystallography Open Database", "space_group": "P2_1/m", "cell": {"a": 5.444, "b": 9.699, "c": 6.69, "beta": 98.13}, "sites": [["Tl", "2e", 0.1768, 0.25, 0.0254], ["Tl", "4f", 0.2702, 0.5553, 0.671], ["B", "2e", 0.604, 0.25, 0.746], ["S", "2e", 0.3228, 0.25, 0.5616], ["S", "4f", 0.2461, 0.5858, 0.1722]]}}, "values": {"formation_energy_eV_per_atom": -0.521, "energy_above_hull_meV_per_atom": 0, "cohesive_energy_eV_per_atom": 3.56, "band_gap_eV": 1.51, "gap_is_direct": false, "least_direct_gap_eV": 1.76, "density_g_per_cm3": 6.57, "volume_Å3_per_atom": 26.02, "magnetic_order": "none", "formation_energy_with_spin_orbit_eV_per_atom": -0.462, "band_gap_with_spin_orbit_eV": 1.38, "least_direct_gap_with_spin_orbit_eV": 1.57, "dimensions_of_bonding": 3, "is_polar": false, "nearest_neighbours_Å": {"B–S": 1.82, "Tl–S": 2.97}, "neighbours": {"Tl1": "5 S (2 at 2.97, 1 at 3.23 and 2 at 3.50 Å) [1 more S at 3.71 Å]", "Tl2": "6 S at 3.02 to 3.52 Å and 5 Tl at 3.75 to 3.96 Å [1 more S at 4.04 Å]", "B": "3 S at 1.82 Å", "S1": "1 B at 1.82 Å and 5 Tl (2 at 3.06, 1 at 3.23 and 2 at 3.52 Å)", "S2": "1 B at 1.82 Å and 6 Tl at 2.97 to 3.51 Å"}, "shortest_distances_of_other_pairs_Å": {"Tl–B": 3.29}, "lowest_mixture_of_other_formulas": [{"formula": "TlBS2", "space_group": "R-3m", "share_of_atoms": 0.571, "formation_energy_eV_per_atom": -0.554, "structure_is_from": "the Materials Project"}, {"formula": "Tl2S", "space_group": "P3", "share_of_atoms": 0.429, "formation_energy_eV_per_atom": -0.436, "structure_is_from": "the Materials Project"}], "energy_above_that_mixture_meV_per_atom": -17}, "measured": ["Measured at an unlisted temperature: a = 5.444 Å, b = 9.699 Å, c = 6.690 Å and β = 98.13° (Krebs and Hamann, Journal of the Less Common Metals, 1988; COD 1511323). The relaxed volume is 4.2% larger. In the measured cell, the relaxed fractional coordinates put every atom within 0.08 Å of its measured place.", "Measured: volume 24.98 Å³/atom (diffraction)."], "notes_on_the_results": {"notes": ["DFT reaches this structure both by itself and after a learned potential has taken the relaxation's first steps. No distortion of lower symmetry was looked for, except any that an order of spins or orbitals brings, so the crystal may be unstable against one.", "Through its 5 S, Tl1 shares faces with 2 Tl, edges with 4 Tl and 1 B, and corners with 10 Tl (Tl–S–Tl 75 to 170°) and 3 B. Through its 6 S, Tl2 shares faces with 2 Tl, edges with 4 Tl and 2 B, and corners with 13 Tl (Tl–S–Tl 67 to 170°) and 2 B. Through its 3 S, B shares edges with 5 Tl, and corners with 7 Tl.", "The strongest bonds, judged by their lengths, form a three-dimensional network, which would be layers without the Tl–S bonds of 3.44 Å or more.", "The formation energy is relative to hcp Tl, α-rhombohedral B and orthorhombic S₈.", "No moments survive from a start with parallel spins.", "The band gap is indirect, from a point near k = (0.15, 0, −0.43) to a point near k = (0.44, 0, 0.32). The least direct gap lies at a point near k = (0.37, 0, −0.5). Here k is in the reciprocal axes of the conventional cell."]}, "run_times": {"relaxation_and_ground_state": ["Our DFT code, r²SCAN single point, 3 runs (14 atoms): from 8 s (18 k-points) to 22 s (36 k-points, spin-polarised) on 4 vCPUs (AMD EPYC), summing to 45 s.", "Our DFT code, r²SCAN relaxation, 2 runs (14 atoms): 8 s (120 k-points, 2 steps) and 14 s (36 k-points, 8 steps) on 16 vCPUs (AMD EPYC).", "Our DFT code, r²SCAN relaxation, 2 runs (14 atoms, 6 steps): 13 s (18 k-points) and 16 s (24 k-points) on 4 vCPUs (AMD EPYC).", "Our DFT code, r²SCAN single point with band energies, 2 runs (14 atoms, 36 k-points): 9 s (bands at 55 k-points) and 10 s (bands at 78 k-points) on 16 vCPUs (AMD EPYC).", "Our DFT code, r²SCAN single point with band energies (14 atoms, 36 k-points, bands at 20 k-points): 12 s on 4 vCPUs (AMD EPYC).", "Our DFT code, r²SCAN+SOC single point with band energies, 2 runs (14 atoms, 18 k-points): 11 s (with a search for the band edges over many further k-points) and 14 s (bands at 17 k-points) on 16 vCPUs (AMD EPYC).", "Together these used 23 vCPU-minutes."]}}